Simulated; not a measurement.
{"formula": "La8Bi4SbTe3", "space_group": "R-3m", "property": "orbital make-up of the electronic states", "method": {"name": "r²SCAN+rVV10, with Löwdin's projections of the states", "program": "our DFT code", "known_error": "In our tests on 61 crystals, our DFT code and VASP agreed within 0.05 eV on a centre and 1 point on a share nine times in ten, but another choice of orbitals often changes a share by 10 to 60% of itself, and typically moves a centre by 0.1 eV, or by 0.3 for an early metal's d and 0.7 for a metal's p."}, "notes": ["Our DFT code projects the states on free atoms' orbitals, made orthogonal by Löwdin's method, and our own script averages over energy, so counts and shares are approximate.", "A shell's centre is the mean energy of the middle 80% of its filled states, over all its element's atoms, and its marks are the means around their 10% and 90% points. Its count includes its share of the bonds, so a formally empty shell has one too.", "Energies are from the Fermi level, and states are counted down to −12 eV, or −17 for La 5d, Bi 6s, Bi 6p, Sb 5s, Sb 5p, Te 5s and Te 5p. A shell may have gaps between its marks, so its centre is a mean and needn't be a level. Weight in a distant band can pull a mark far out, and the centre too.", "Densities of states are of both spins, and are converged to about 5%, except beside narrow peaks and in dips. Those at the Fermi level are averaged over about 0.1 eV, so beside a steep edge they take in its tail.", "The rest of the states lies in shells that aren't named, such as most elements' outer s, or in no orbital, as between the atoms. Most metals' empty p shells aren't projected on, so their neighbours' counts and shares take in part of that weight.", "The d shell of La is wide enough to take in part of the neighbours' states, so its weight in the filled states and at the Fermi level can be too high.", "The f shell of La is empty in the free atom, so its count is mixed in from other states, and its weight in the filled states and at the Fermi level depends much on the projection.", "These states are calculated without spin–orbit coupling, which would split Bi 6p, Sb 5p and Te 5p."], "values": {"filled_shells": {"La 5d": {"electrons_per_atom": 2.0, "centre_eV": null, "lower_mark_eV": null, "upper_mark_eV": -0.6}, "La 4f": {"electrons_per_atom": 0.2, "centre_eV": -1.89, "lower_mark_eV": -4.1, "upper_mark_eV": -0.2}, "Bi 6s": {"electrons_per_atom": 1.6, "centre_eV": -10.83, "lower_mark_eV": -10.9, "upper_mark_eV": -10.7}, "Bi 6p": {"electrons_per_atom": 3.7, "centre_eV": -2.28, "lower_mark_eV": -3.3, "upper_mark_eV": -1.7}, "Sb 5s": {"electrons_per_atom": 1.5, "centre_eV": -9.22, "lower_mark_eV": -9.3, "upper_mark_eV": -9.1}, "Sb 5p": {"electrons_per_atom": 3.8, "centre_eV": -2.43, "lower_mark_eV": -3.3, "upper_mark_eV": -1.6}, "Te 5s": {"electrons_per_atom": 1.6, "centre_eV": -12.09, "lower_mark_eV": -12.2, "upper_mark_eV": -11.9}, "Te 5p": {"electrons_per_atom": 4.4, "centre_eV": -3.88, "lower_mark_eV": -4.4, "upper_mark_eV": -2.8}}, "states_at_the_fermi_level_per_eV_per_atom": 0.43, "mean_states_per_eV_per_atom_in_ranges_from_the_fermi_level": {"−1.5 to 0 eV": 0.18, "−0.3 to 0 eV": 0.34, "0 to 0.3 eV": 0.45, "0 to 1.5 eV": 1.94}, "shares_at_the_fermi_level_percent": {"La 5d": 73, "La 4f": 13, "Bi 6p": 5, "Te 5p": 3, "Sb 5p": 1, "the rest": 5}, "states_at_the_fermi_level_per_eV_per_atom_of_its_element": {"La 5d": 0.62, "La 4f": 0.11, "Bi 6s": 0.002, "Bi 6p": 0.092, "Sb 5s": 0.003, "Sb 5p": 0.082, "Te 5s": 0.003, "Te 5p": 0.058}}, "structure": {"cell": {"a": 9.277, "c": 22.65}, "sites": [["La", "6c", 0, 0, 0.251], ["La", "18h", 0.1649, 0.8351, 0.5833], ["Bi", "3a", 0, 0, 0], ["Bi", "9e", 0.5, 0, 0], ["Sb", "3b", 0, 0, 0.5], ["Te", "9d", 0.5, 0, 0.5]], "relaxed_in": "r²SCAN+rVV10", "starting_structure": "a calculated one from the Alexandria database"}, "ground_state": {"method": "r²SCAN+rVV10", "program": "our DFT code", "energy_above_hull_meV_per_atom": 4, "magnetic_order": "none"}, "notes_on_the_results": {"notes": ["Part of La 5d lies far down, among the s bands, which pull its lower mark down to −7.8 eV, and can pull its centre too, which comes out at −2.71 eV, so neither is given as a value.", "Within 1.5 eV of the Fermi level the density of states, per eV and atom and averaged over about 0.1 eV, is highest (11.24) at the upper end of that range. Within 1.5 eV of the Fermi level it is lowest (0.026) at −1.00 eV."]}, "run_times": {"this_property": ["Our DFT code, r²SCAN+rVV10 single point with density of states (16 atoms, 5×5×5 k-mesh, 9×9×9 k-mesh for the density of states): 66 s on 16 vCPUs (AMD EPYC)."]}}